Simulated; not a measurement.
{"formula": "Cs2Ga2As2O", "space_group": "C2/m", "property": "band gap", "method": {"name": "HSE06, without phonons or spin–orbit coupling, but for the values that name the coupling", "program": "dft", "known_error": "In our tests on 150 semiconductors to which it gave 1 to 4 eV, HSE06 missed the measured gap by 0.3 eV on average, and was up to about 1 eV too narrow in ionic ones."}, "notes": ["HSE06's band edges were sought on its k-mesh, at points where the ground state's bands lie at or near their edges, and where its own levels pointed to a narrower gap. So a place that symmetry doesn't fix is usually taken from those bands, and is only rough.", "In our tests on 16 gaps under 4 eV, HSE06 with the coupling was 0.2 eV narrower than measured on average, and it can be 1 eV narrower in an ionic crystal.", "Coordinates of k are in the reciprocal axes of the conventional cell."], "structure": {"cell": {"a": 12.29, "b": 4.085, "c": 8.435, "beta": 120.85}, "sites": [["Cs", "4i", 0.4369, 0, 0.6701], ["Ga", "4i", 0.1676, 0, 0.0522], ["As", "4i", 0.2063, 0, 0.7826], ["O", "2a", 0, 0, 0]], "relaxed_in": "r²SCAN+rVV10", "starting_structure": "a calculated one from the Alexandria database"}, "values": {"band_gap_eV": 1.7, "gap_type": "indirect", "valence_top_at": "Γ", "conduction_bottom_at": "near k = (0.95, 0, −0.32)", "least_direct_gap_eV": 1.8, "least_direct_gap_at": "zone-boundary point k = (1, 0, −0.5)", "band_gap_with_spin_orbit_eV": 1.65}, "ground_state": {"method": "r²SCAN+rVV10", "program": "dft", "energy_above_hull_meV_per_atom": 5, "band_gap_eV": 1.33, "magnetic_order": "none"}, "notes_on_the_results": {"notes": ["The gap with spin–orbit coupling is HSE06's, less the 0.05 eV that the coupling takes from the gap in r²SCAN on this structure."]}, "run_times": {"this_property": ["HSE06 single point with band energies (7 atoms, 108 k-points, bands at 5 k-points): 27 s on 16 vCPUs (Intel Xeon).", "r²SCAN single point, 2 runs (7 atoms): 9 s (200 k-points) and 10 s (60 k-points) on 4 vCPUs.", "r²SCAN single point with band energies, 3 runs (7 atoms, 60 k-points): from 9 s (bands at 106 k-points) to 20 s (bands at 11 k-points) on 4 vCPUs, summing to 40 s.", "r²SCAN+SOC single point with band energies (7 atoms, 60 k-points, with a search for the band edges over many further k-points): 6 s on 16 vCPUs (AMD EPYC).", "Together these used 13 vCPU-minutes.", "Of these, the runs added for a study of the band edges with spin–orbit coupling (methods run: r²SCAN, r²SCAN+SOC) used 5.5 vCPU-minutes.", "A calculation may also rest on runs that weren't added for it."]}}